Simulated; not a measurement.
{"formula": "CuV2F12", "space_group": "P-1", "property": "relaxed structure and formation energy", "method": {"name": "r²SCAN+rVV10", "program": "dft", "known_error": "On layered crystals in our tests, it missed measured formation enthalpies by 0.08 eV per atom and volumes by 1.9% on average; but in 131 F-rich crystals, r²SCAN+rVV10, mostly without a U, made every volume smaller than the measured one, by 6% on average. Its competing phases and elements may have used one too. Put on one zero, their energies agreed within 0.13 meV per atom in nine of ten, but about one magnetic run in fifty ended in another state."}, "notes": ["The hull is built from a list of measured and predicted phases of these elements, in the same method. Most of those were relaxed by a learned potential and then loosely by DFT, which in a few left the potential's cell as it was.", "In our tests the cohesive energies of 22 transition metals missed by 0.4 eV per atom on average, and a compound carries its elements' errors in proportion.", "A label such as F1 counts that element's sites, in the structure's order.", "The formation energy is relative to fcc Cu, bcc V and F₂ molecules.", "Our list of phases has no other structure of this formula, so none was compared.", "Without a U, the gap in r²SCAN+rVV10 of a compound with moments on an open d shell can be several times too narrow.", "r²SCAN+rVV10 can choose the wrong magnetic order, or give one to a crystal that really has none."], "caution": "Some of these results are doubtful; see the notes after them.", "values": {"formation_energy_eV_per_atom": -2.745, "energy_above_hull_meV_per_atom": 0, "cohesive_energy_eV_per_atom": 4.39, "band_gap_eV": 1.1, "gap_is_direct": false, "least_direct_gap_eV": 1.11, "density_g_per_cm3": 3.64, "volume_Å3_per_atom": 11.95, "magnetic_order": "ferromagnetic", "kind_of_order_is_decided_in_this_method": false, "net_moment_μB_per_formula_unit": 1.0, "dimensions_of_bonding": 2, "is_polar": false, "nearest_neighbours_Å": {"V–F": 1.71, "Cu–F": 1.9}, "neighbours": {"Cu": "6 F (2 at 1.90, 2 at 1.91 and 2 at 2.23 Å) [CuF₆ octahedron, uneven bonds]", "V": "6 F at 1.71 to 1.91 Å [VF₆ octahedron, uneven bonds, angles 84 to 96°]", "F1, F3 and F5": "1 V at 1.71 to 1.73 Å", "F2 and F4": "1 Cu at 1.90 to 1.91 Å and 1 V at 1.90 to 1.91 Å (Cu–F–V 138 to 139°)", "F6": "1 V at 1.79 Å and 1 Cu at 2.23 Å (V–F–Cu 144°)"}, "shortest_distances_of_other_pairs_Å": {"Cu–V": 3.56}, "lowest_mixture_of_other_formulas": [{"formula": "VF5", "space_group": "Pnma", "share_of_atoms": 0.8, "formation_energy_eV_per_atom": -2.949, "structure_is_from": "the Materials Project"}, {"formula": "CuF2", "space_group": "P2_1/c", "share_of_atoms": 0.2, "formation_energy_eV_per_atom": -1.855, "structure_is_from": "the Materials Project"}], "energy_above_that_mixture_meV_per_atom": -14}, "structure": {"cell": {"a": 4.825, "b": 5.131, "c": 8.432, "alpha": 75.56, "beta": 87.9, "gamma": 62.92}, "sites": [["Cu", "1a", 0, 0, 0], ["V", "2i", 0.2285, 0.5108, 0.7321], ["F", "2i", 0.1705, 0.2662, 0.2781], ["F", "2i", 0.1937, 0.2551, 0.9312], ["F", "2i", 0.2068, 0.2691, 0.6307], ["F", "2i", 0.2576, 0.7393, 0.8708], ["F", "2i", 0.2849, 0.741, 0.5632], ["F", "2i", 0.3601, 0.7124, 0.2124]], "relaxed_in": "r²SCAN+rVV10", "before_relaxation": {"source": "a guess, made by putting other elements into another crystal's structure, and relaxing or resizing it with learned potentials", "space_group": "P-1", "cell": {"a": 5.075, "b": 5.158, "c": 8.821, "alpha": 76.47, "beta": 88.21, "gamma": 62.41}, "sites": [["Cu", "1a", 0, 0, 0], ["V", "2i", 0.2493, 0.4857, 0.7466], ["F", "2i", 0.1376, 0.2942, 0.2724], ["F", "2i", 0.1992, 0.236, 0.9331], ["F", "2i", 0.2496, 0.2311, 0.6497], ["F", "2i", 0.2573, 0.7164, 0.8834], ["F", "2i", 0.3104, 0.7126, 0.5881], ["F", "2i", 0.3563, 0.7336, 0.1918]]}}, "notes_on_the_results": {"notes": ["DFT reaches this structure both by itself and after a learned potential has taken the relaxation's first steps. No distortion of lower symmetry was looked for, except any that an order of spins or orbitals brings, so the crystal may be unstable against one.", "The lowest orders that were compared lie within 1 meV per magnetic atom of each other, so in this method the crystal would order only below about 10 K, if at all, unless other pairs of spins couple more strongly.", "Through its 6 F, Cu shares corners with 6 V. Through its 6 F, V shares corners with 3 Cu.", "The strongest bonds, judged by their lengths, form layers, and the shortest contact between those is F–F at 2.81 Å.", "The magnetic order is undecided, since the lowest states are too close to rank with confidence.", "The band gap is indirect, from the zone-boundary point k = (0.5, 0, −0.5) to a point near k = (−0.39, 0.24, 0.38). Both edges of the gap belong to the minority spin. The least direct gap within one spin lies at a point near k = (−0.42, 0.21, 0.35). Here k is in the reciprocal axes of the conventional cell."]}, "run_times": {"relaxation_and_ground_state": ["The learned potential PET-OMat, first guess at the structure, which DFT may not use (15 atoms): 12 s on 4 vCPUs (AMD EPYC).", "r²SCAN+rVV10 single point, 15 runs (spin-polarised): from 9 s (15 atoms, 60 k-points) to 18 s (30 atoms, 40 k-points, light settings) on 16 vCPUs (AMD EPYC), summing to 3.1 min.", "r²SCAN+rVV10 single point (15 atoms, 75 k-points, light settings): 9 s on 4 vCPUs (AMD EPYC).", "r²SCAN+rVV10 relaxation, 5 runs (spin-polarised): from 12 s (15 atoms, 75 k-points, 2 steps) to 37 s (30 atoms, 112 k-points, 2 steps) on 16 vCPUs (AMD EPYC), summing to 2.0 min.", "r²SCAN+rVV10 single point with band energies, 3 runs (15 atoms, 224 k-points, spin-polarised): from 21 s (bands at 15 k-points) to 29 s (bands at 194 k-points) on 16 vCPUs (AMD EPYC), summing to 72 s.", "Together these used 1.7 vCPU-hours."]}}